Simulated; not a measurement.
{"formula": "WSe2", "space_group": "P6_3/mmc", "property": "a dopant's or impurity's charge states, levels and formation energy", "of": {"defect": "As on W's site"}, "series": ["Guests on W's site in WSe2 (P6_3/mmc)", "As on W's site in different crystals"], "results": {"r²SCAN+rVV10": {"method": {"name": "r²SCAN+rVV10 supercell at one k-point, searched from several starting structures in PBEsol, corrected for its size, and set against HSE06's band edges, with the energies of the states that are stable or nearly so from a larger supercell of 114 atoms at four k-points", "program": "VASP 6.6.1 for the supercells and the alignment of the band edges, and our DFT code for the host's permittivities, gap in HSE06 and competing phases, with our own scripts for the search, the relaxations and the size correction", "known_error": "As it's run here, 16 levels of single donors were 0.12 eV from measured ones on average, or 39% of their mean depth. It gave no value for 4 more, which may be the harder ones. The tests of the method as it's run here weren't blind: the calculation, and our rules for which values count, were refined after results on those cases had been seen, though nothing was fitted to them. With earlier builds and no larger supercell, a blind test missed our pass mark on 20 donors, whose depths were 0.15 eV from measured ones on average (75% of the mean depth). Formation energies were checked only for 8 interstitial 3d metals in Si, and were 0.43 eV (16%) from measured ones on average, and mostly too low.", "formation_energies": "They are VASP's, all raised by 0.04 eV, which is our DFT code's difference from it on single points at a charge of −1, each with its own elements. That is because VASP's PAW files here are lighter."}, "values": {"host_band_gap_in_HSE06_eV": 1.5, "stable_charges": [1, 0, -1, -2], "transition_levels": [{"charges": "+1/0", "above_valence_band_eV": 0.04, "below_conduction_band_eV": 1.46}, {"charges": "0/-1", "above_valence_band_eV": 0.54, "below_conduction_band_eV": 0.97}, {"charges": "-1/-2", "above_valence_band_eV": 1.27, "below_conduction_band_eV": 0.23}], "formation_energy_with_fermi_level_at_valence_band_top_eV": {"+1": 2.86, "0": 2.9, "-1": 3.44, "-2": 4.72, "-3": 6.4}, "formation_energy_with_fermi_level_in_mid_gap_eV": 2.69, "growth_for_these_energies": {"favours_the_defect": "most", "chemical_potentials_from_elements_at_0_K_eV": {"As": -0.34, "W": -1.83}, "in_equilibrium_with": ["elemental Se", "solid As₂Se₃ from the Materials Project"]}, "unpaired_electrons": {"+1": null, "0": 1, "-1": 0, "-2": 1}, "capture_of_a_carrier": {"check_of_the_relaxation_energy": {"method": "r²SCAN+rVV10 in VASP, on its own structures, corrected for each cell's size", "in_the_first_supercell_at_one_k_point_eV": 0.02, "in_114_atoms_with_four_k_points_eV": 0.05}, "charge_before": 0, "captures": "electron", "zero_phonon_line_eV": 0.97, "relaxation_energy_eV": 0.02, "mean_phonon_energy_meV": null, "huang_rhys_factor": null, "classical_barrier_to_nonradiative_capture_eV": null, "emission_peak_if_radiative_eV": 0.94, "emission_width_at_300_K_eV": 0.08}}, "bader_charges": {"method": "Bader's partition of r²SCAN+rVV10's density in our DFT code, on VASP's structures and spins, in units of e. They are usually much smaller than formal charges.", "by_the_cell's_charge": {"+1": {"guest": 0.41, "atom_that_it_replaces": 1.18, "nearest_neighbours": [{"element": "W", "count": 2, "mean_charge": 1.21, "in_the_perfect_crystal": 1.17}, {"element": "Se", "count": 5, "mean_charge": -0.47, "in_the_perfect_crystal": -0.59}]}, "0": {"guest": 0.43, "atom_that_it_replaces": 1.18, "nearest_neighbours": [{"element": "W", "count": 2, "mean_charge": 1.19, "in_the_perfect_crystal": 1.17}, {"element": "Se", "count": 6, "mean_charge": -0.52, "in_the_perfect_crystal": -0.59}]}, "−1": {"guest": 0.43, "atom_that_it_replaces": 1.18, "nearest_neighbours": [{"element": "W", "count": 2, "mean_charge": 1.18, "in_the_perfect_crystal": 1.17}, {"element": "Se", "count": 6, "mean_charge": -0.55, "in_the_perfect_crystal": -0.59}]}, "−2": {"guest": 0.43, "atom_that_it_replaces": 1.18, "nearest_neighbours": [{"element": "W", "count": 2, "mean_charge": 1.16, "in_the_perfect_crystal": 1.17}, {"element": "Se", "count": 6, "mean_charge": -0.6, "in_the_perfect_crystal": -0.59}]}}}, "second_code": {"method": "Our DFT code repeated the stable states in r²SCAN+rVV10 as single points on VASP's structures and spins, with its own PAW files and its own energies of the elements. It then searched each for a lower electronic state, with the spin free and the atoms held. The structures, the band edges, any change in a larger supercell and any hydrogen-like estimate are taken from the first calculation, so those aren't checked.", "levels_above_valence_band": {"(+1/0)": {"VASP_eV": 0.04, "dft_eV": 0.04, "difference_as_percent_of_the_gap": 0.1}, "(0/−1)": {"VASP_eV": 0.54, "dft_eV": 0.55, "difference_as_percent_of_the_gap": 0.6}, "(−1/−2)": {"VASP_eV": 1.27, "dft_eV": 1.27, "difference_as_percent_of_the_gap": -0.3}}, "formation_energy_from_the_elements_in_mid_gap": {"VASP_eV": 4.15, "dft_eV": 4.18, "difference_as_percent": 0.9}, "search_by_charge": {"+1": "It found no state more than 0.05 eV lower.", "0": "It found no state more than 0.05 eV lower.", "−1": "It found no state more than 0.05 eV lower.", "−2": "It found no state more than 0.05 eV lower."}}, "g0w0": {"method": "Our DFT code ran G₀W₀ from r²SCAN, without spin–orbit coupling, on the host's own cell, with a k-mesh of 5×5×2, and on the defect's closed shells, with the supercell's 54 sites and one k-point. A closed shell's quasiparticle gives the level with the atoms held, and our own code corrects that for the cell's size, taking its charge as a point. It also adds the change that treating the layers as dielectric slabs makes to r²SCAN+rVV10's level in that cell. VASP's energy of the relaxation that follows is added where an electron leaves, and subtracted where one arrives. A level that takes several electrons at once is the mean of its steps. These levels weren't converged in the cell's size or checked against measurements, and a d or f level can depend strongly on the functional from which G₀W₀ starts.", "host's_gap_eV": 1.48, "levels": {"(+1/0)": {"r²SCAN+rVV10's_level_as_percent_of_HSE06's_gap": 3, "G₀W₀'s_level_above_its_valence_band_eV": -0.02, "as_percent_of_its_gap": -1, "steps": [{"from_charge": 1, "to_charge": 0, "G₀W₀'s_level_with_the_atoms_held_eV": 0.14, "r²SCAN+rVV10's_relaxation_energy_eV": 0.05, "change_in_a_larger_supercell_eV": -0.11}]}, "(0/−1)": {"r²SCAN+rVV10's_level_as_percent_of_HSE06's_gap": 36, "G₀W₀'s_level_above_its_valence_band_eV": 0.55, "as_percent_of_its_gap": 37, "steps": [{"from_charge": -1, "to_charge": 0, "G₀W₀'s_level_with_the_atoms_held_eV": 0.56, "r²SCAN+rVV10's_relaxation_energy_eV": 0.04, "change_in_a_larger_supercell_eV": -0.05}]}, "(−1/−2)": {"r²SCAN+rVV10's_level_as_percent_of_HSE06's_gap": 85, "G₀W₀'s_level_above_its_valence_band_eV": 1.29, "as_percent_of_its_gap": 87, "steps": [{"from_charge": -1, "to_charge": -2, "G₀W₀'s_level_with_the_atoms_held_eV": 1.36, "r²SCAN+rVV10's_relaxation_energy_eV": 0.05, "change_in_a_larger_supercell_eV": -0.02}]}}}}, "HSE06": {"method": {"name": "HSE06 supercell at one k-point, with the atoms relaxed from where r²SCAN+rVV10 left them after a search in PBEsol, and corrected for its size, with r²SCAN+rVV10's changes of energy in a larger supercell of 114 atoms at four k-points", "program": "Our DFT code, after the semilocal runs in VASP 6.6.1, with our own scripts for the search, the relaxations and the size correction", "known_error": "As it's run here, 19 levels of single donors were 0.10 eV from measured ones on average, or 32% of their mean depth. It gave no value for 1 more, which may be the harder ones. The tests of the method as it's run here weren't blind: the calculation, and our rules for which values count, were refined after results on those cases had been seen, though nothing was fitted to them. With an earlier build of VASP, no larger supercell and the atoms held, a blind test missed our pass mark on 20 donors, whose depths were 0.13 eV from measured ones on average (59% of the mean depth)."}, "values": {"host_band_gap_eV": 1.51, "stable_charges": [0, -1, -2], "transition_levels": [{"charges": "0/-1", "above_valence_band_eV": 0.49, "below_conduction_band_eV": 1.02}, {"charges": "-1/-2", "above_valence_band_eV": 1.23, "below_conduction_band_eV": 0.28}], "capture_of_a_carrier": {"check_of_the_relaxation_energy": {"method": "r²SCAN+rVV10 in VASP, on its own structures, corrected for each cell's size", "in_the_first_supercell_at_one_k_point_eV": 0.02, "in_114_atoms_with_four_k_points_eV": 0.05}, "charge_before": 0, "captures": "electron", "zero_phonon_line_eV": 1.02, "relaxation_energy_eV": 0.03, "mean_phonon_energy_meV": null, "huang_rhys_factor": null, "classical_barrier_to_nonradiative_capture_eV": null, "emission_peak_if_radiative_eV": 1.0, "emission_width_at_300_K_eV": 0.09}}}, "DD-RSH-CAM": {"method": {"name": "DD-RSH-CAM supercell at one k-point, with the atoms relaxed from where r²SCAN+rVV10 left them after a search in PBEsol, and corrected for its size, with r²SCAN+rVV10's changes of energy in a larger supercell of 114 atoms at four k-points", "program": "Our DFT code, after the semilocal runs in VASP 6.6.1, with our own scripts for the search, the relaxations and the size correction", "known_error": "As it's run here, 20 levels of single donors were 0.15 eV from measured ones on average, or 50% of their mean depth, and mostly too deep. The tests of the method as it's run here weren't blind: the calculation, and our rules for which values count, were refined after results on those cases had been seen, though nothing was fitted to them. With an earlier build of VASP, no larger supercell and the atoms held, a blind test missed our pass mark on 17 donors, whose depths were 0.19 eV from measured ones on average (79% of the mean depth)."}, "values": {"host_band_gap_eV": 1.51, "stable_charges": [0, -1, -2], "transition_levels": [{"charges": "0/-1", "above_valence_band_eV": 0.52, "below_conduction_band_eV": 0.99}, {"charges": "-1/-2", "above_valence_band_eV": 1.25, "below_conduction_band_eV": 0.26}], "capture_of_a_carrier": {"check_of_the_relaxation_energy": {"method": "r²SCAN+rVV10 in VASP, on its own structures, corrected for each cell's size", "in_the_first_supercell_at_one_k_point_eV": 0.02, "in_114_atoms_with_four_k_points_eV": 0.05}, "charge_before": 0, "captures": "electron", "zero_phonon_line_eV": 0.99, "relaxation_energy_eV": 0.03, "mean_phonon_energy_meV": null, "huang_rhys_factor": null, "classical_barrier_to_nonradiative_capture_eV": null, "emission_peak_if_radiative_eV": 0.96, "emission_width_at_300_K_eV": 0.09}}}}, "agreement": "The functionals r²SCAN+rVV10, HSE06 and DD-RSH-CAM agree that this defect can turn negative (an acceptor level), but not on whether it can also turn positive (a donor level): in r²SCAN+rVV10 it is stable at a charge of +1, 0, −1 and −2; in HSE06 and DD-RSH-CAM at 0, −1 and −2. A level counts here however deep it is, and needn't dope the crystal. Of the levels that can be compared, (0/−1) differs most: r²SCAN+rVV10, HSE06 and DD-RSH-CAM put it 36%, 32% and 34% of the way up their gaps, and differ by 4% of the gap. These results aren't independent: the hybrids start from r²SCAN+rVV10's structures and spins, or from each other's, and try no other charge, and r²SCAN+rVV10 takes HSE06's band edges.", "formation_energy_from_the_elements_in_mid_gap": {"about": "The guest comes from its element at 0 K, and any atom that it replaces returns to its own, so no compound limits their chemical potentials. The Fermi level is in the middle of HSE06's gap, and each method has its own lowest charge there. The elements have r²SCAN's structures and magnetic orders in each method, but for weak moments and moves worth under 0.05 eV, and any change that r²SCAN found in a larger supercell is added in each. Unless it's noted otherwise, the r²SCAN and rev-vdW-DF2 values are VASP's, shifted by our DFT code's difference from it on single points in r²SCAN. The HSE06 value comes from the same code and supercells as its levels, with no dispersion forces. The rev-vdW-DF2 value comes from single points in VASP on r²SCAN's structures and spins, at each charge within 0.5 eV of the lowest in r²SCAN. HSE06's and rev-vdW-DF2's formation energies haven't been checked against measurements. HSE06's value rests on elemental W, and a hybrid is poorly suited to a metal with partly filled d bands.", "r²SCAN+rVV10": {"program": "VASP, shifted towards our DFT code", "charge": -1, "energy_eV": 4.18}, "HSE06": {"program": "our DFT code", "charge": -1, "energy_eV": 4.38, "by_charge_with_fermi_level_at_valence_band_top_eV": {"0": 4.65, "−1": 5.14, "−2": 6.37}}, "rev-vdW-DF2": {"program": "VASP, shifted towards our DFT code", "charge": -1, "energy_eV": 3.86}, "agreement": {"on_the_sign": "they agree", "spread_eV": 0.52, "spread_as_percent_of_the_mean_size": 13}}, "explaining_quantities": {"about": "These are for the first supercell, and the charges that came out stable, except those whose energy is only an estimate. Each functional relaxes from the last one's structure, and stops once it's predicted to gain under 8 meV more (16 in r²SCAN, after its first step), so distances may be a few hundredths of an Å off its own minimum, or still the last one's. One k-point can split bonds that should be equal, by as much as 6% for a soft centre in a narrow gap, and so a splitting of that size doesn't show a real distortion. A guest's move off its site may be false too. Orbitals are Kohn–Sham ones at the supercell's one k-point, which misses the band edges, and count from that functional's own valence-band top with no correction for the cell's charge, so they aren't transition levels. The nearest atoms needn't all be bonded.", "host_band_edges_on_r²SCAN+rVV10's_structure_with_the_mean_potentials_aligned": {"r²SCAN+rVV10": {"valence_band_top_eV": 0.0, "conduction_band_bottom_eV": 1.12}, "HSE06": {"valence_band_top_eV": -0.2, "conduction_band_bottom_eV": 1.3}}, "host_static_permittivity_in_r²SCAN_principal_values": [6.3, 14.6, 14.6], "r²SCAN+rVV10": {"moments_and_shares": "within VASP's atomic spheres", "nearest_atoms_of_the_replaced_atom_Å": {"Se": [2.52, 2.52, 2.53, 2.53, 2.53, 2.53]}, "by_charge": {"+1": {"is_settled": false, "nearest_atoms_Å": {"Se": [2.5, 2.5, 2.5, 2.51, 3.02, 3.05], "W": [2.83, 2.84]}, "guest_off_its_site_Å": 0.61, "largest_move_of_a_host_atom_Å": 0.16, "the_cell's_moment_μB": 0, "highest_filled_orbital": {"eV": -0.32, "percent_on_the_guest": 1}, "lowest_empty_orbital": {"eV": -0.02, "percent_on_the_guest": 3}}, "0": {"no_atom_moved_in_this_functional": true, "nearest_atoms_Å": {"Se": [2.51, 2.51, 2.51, 2.51, 2.98, 3.01], "W": [2.86, 2.87]}, "guest_off_its_site_Å": 0.58, "largest_move_of_a_host_atom_Å": 0.17, "the_cell's_moment_μB": 1, "moment_on_the_guest_μB": 0.01, "highest_filled_orbital": {"eV": -0.01, "percent_on_the_guest": 2}, "lowest_empty_orbital": {"eV": 0.29, "percent_on_the_guest": 3}}, "-1": {"no_atom_moved_in_this_functional": true, "nearest_atoms_Å": {"Se": [2.51, 2.51, 2.52, 2.52, 2.97, 2.97], "W": [2.87, 2.88]}, "guest_off_its_site_Å": 0.58, "largest_move_of_a_host_atom_Å": 0.18, "the_cell's_moment_μB": 0, "highest_filled_orbital": {"eV": 0.42, "percent_on_the_guest": 3}, "lowest_empty_orbital": {"eV": 0.94, "percent_on_the_guest": 4}}, "-2": {"nearest_atoms_Å": {"Se": [2.53, 2.53, 2.53, 2.53, 2.98, 2.99], "W": [2.88, 2.9]}, "guest_off_its_site_Å": 0.56, "largest_move_of_a_host_atom_Å": 0.17, "the_cell's_moment_μB": 1, "moment_on_the_guest_μB": 0.01, "highest_filled_orbital": {"eV": 0.98, "percent_on_the_guest": 4}, "lowest_empty_orbital": {"eV": 1.29, "percent_on_the_guest": 2}}}}, "HSE06": {"moments_and_shares": "Hirshfeld's and Voronoi's, in our DFT code", "nearest_atoms_of_the_replaced_atom_Å": {"Se": [2.52, 2.52, 2.52, 2.52, 2.52, 2.52]}, "by_charge": {"0": {"nearest_atoms_Å": {"Se": [2.49, 2.49, 2.5, 2.5, 2.98, 3.01], "W": [2.86, 2.87]}, "guest_off_its_site_Å": 0.58, "largest_move_of_a_host_atom_Å": 0.16, "the_cell's_moment_μB": 1, "moment_on_the_guest_μB": 0.02, "highest_filled_orbital": {"eV": -0.1, "percent_on_the_guest": 3}, "lowest_empty_orbital": {"eV": 0.65, "percent_on_the_guest": 4}}, "-1": {"nearest_atoms_Å": {"Se": [2.5, 2.5, 2.5, 2.5, 2.97, 2.97], "W": [2.86, 2.87]}, "guest_off_its_site_Å": 0.59, "largest_move_of_a_host_atom_Å": 0.17, "the_cell's_moment_μB": 0, "highest_filled_orbital": {"eV": 0.41, "percent_on_the_guest": 4}, "lowest_empty_orbital": {"eV": 1.31, "percent_on_the_guest": 4}}, "-2": {"nearest_atoms_Å": {"Se": [2.52, 2.52, 2.52, 2.52, 2.98, 2.98], "W": [2.87, 2.89]}, "guest_off_its_site_Å": 0.56, "largest_move_of_a_host_atom_Å": 0.17, "the_cell's_moment_μB": 1, "moment_on_the_guest_μB": 0.03, "highest_filled_orbital": {"eV": 1.03, "percent_on_the_guest": 5}, "lowest_empty_orbital": {"eV": 1.72, "percent_on_the_guest": 3}}}}, "DD-RSH-CAM": {"moments_and_shares": "Hirshfeld's and Voronoi's, in our DFT code", "nearest_atoms_of_the_replaced_atom_Å": {"Se": [2.52, 2.52, 2.52, 2.52, 2.52, 2.52]}, "by_charge": {"0": {"nearest_atoms_Å": {"Se": [2.49, 2.5, 2.5, 2.5, 2.98, 3.01], "W": [2.86, 2.87]}, "guest_off_its_site_Å": 0.58, "largest_move_of_a_host_atom_Å": 0.16, "the_cell's_moment_μB": 1, "moment_on_the_guest_μB": 0.02, "highest_filled_orbital": {"eV": -0.06, "percent_on_the_guest": 3}, "lowest_empty_orbital": {"eV": 0.68, "percent_on_the_guest": 4}}, "-1": {"nearest_atoms_Å": {"Se": [2.5, 2.5, 2.51, 2.51, 2.96, 2.97], "W": [2.86, 2.88]}, "guest_off_its_site_Å": 0.58, "largest_move_of_a_host_atom_Å": 0.17, "the_cell's_moment_μB": 0, "highest_filled_orbital": {"eV": 0.42, "percent_on_the_guest": 4}, "lowest_empty_orbital": {"eV": 1.32, "percent_on_the_guest": 5}}, "-2": {"no_atom_moved_in_this_functional": true, "nearest_atoms_Å": {"Se": [2.52, 2.52, 2.52, 2.52, 2.98, 2.98], "W": [2.88, 2.9]}, "guest_off_its_site_Å": 0.56, "largest_move_of_a_host_atom_Å": 0.17, "the_cell's_moment_μB": 1, "moment_on_the_guest_μB": 0.04, "highest_filled_orbital": {"eV": 1.0, "percent_on_the_guest": 5}, "lowest_empty_orbital": {"eV": 1.7, "percent_on_the_guest": 3}}}}}, "structure": {"host": {"relaxed_in": "r²SCAN+rVV10", "relaxed_by": "our DFT code", "cell": {"a": 3.3, "c": 13.151}, "sites": [["W", "2c", "1/3", "2/3", 0.25], ["Se", "4f", "1/3", "2/3", 0.6234]], "starting_structure": "a measured one from the Crystallography Open Database"}, "defect_in_r²SCAN+rVV10": {"supercell_vectors_Å": [[9.9, 0.0, 0.0], [4.95, 8.574, 0.0], [0.0, 0.0, 13.151]], "the_16_nearest_atoms_from_the_guest_by_charge_Å": {"+1, not settled": [["Se", -0.6, 1.74, -1.69], ["Se", 1.22, -1.39, 1.68], ["Se", -0.57, 1.76, 1.69], ["Se", 1.23, -1.37, -1.7], ["W", 1.16, 2.59, -0.01], ["W", 2.83, -0.29, -0.01], ["Se", -2.23, -1.26, 1.59], ["Se", -2.22, -1.31, -1.63], ["W", -2.2, 2.7, -0.01], ["W", 1.24, -3.25, -0.01], ["Se", 2.79, 1.62, 1.67], ["Se", 2.79, 1.61, -1.69], ["W", -3.91, -0.36, 0.03], ["W", -2.27, -3.21, -0.06], ["Se", -0.53, -4.07, 1.61], ["Se", -3.79, 1.58, -1.64]], "0": [["Se", 1.26, -1.37, 1.68], ["Se", -0.56, 1.78, 1.68], ["Se", 1.25, -1.37, -1.7], ["Se", -0.56, 1.77, -1.69], ["W", 1.17, 2.61, -0.01], ["W", 2.85, -0.3, -0.01], ["Se", -2.18, -1.26, 1.59], ["Se", -2.19, -1.27, -1.63], ["W", -2.17, 2.69, -0.01], ["W", 1.24, -3.23, -0.01], ["Se", 2.8, 1.62, 1.66], ["Se", 2.8, 1.62, -1.68], ["W", -3.88, -0.34, -0.01], ["W", -2.23, -3.19, -0.02], ["Se", -3.78, 1.61, 1.63], ["Se", -0.5, -4.08, 1.62]], "-1": [["Se", -0.55, 1.78, -1.69], ["Se", 1.26, -1.37, -1.69], ["Se", 1.27, -1.37, 1.69], ["Se", -0.55, 1.78, 1.7], ["W", 1.15, 2.62, 0.01], ["W", 2.86, -0.33, 0.0], ["Se", -2.16, -1.26, 1.59], ["Se", -2.17, -1.26, -1.59], ["W", -2.17, 2.67, 0.01], ["W", 1.22, -3.23, 0.0], ["Se", 2.78, 1.6, -1.66], ["Se", 2.78, 1.6, 1.66], ["W", -3.86, -0.33, 0.0], ["W", -2.2, -3.19, 0.0], ["Se", -3.79, 1.61, -1.63], ["Se", -3.79, 1.6, 1.64]], "-2": [["Se", 1.28, -1.34, 1.72], ["Se", -0.52, 1.77, 1.73], ["Se", 1.28, -1.34, -1.72], ["Se", -0.52, 1.78, -1.72], ["W", 1.16, 2.64, 0.0], ["W", 2.88, -0.32, 0.0], ["Se", -2.16, -1.25, -1.63], ["Se", -2.16, -1.26, 1.63], ["W", -2.15, 2.67, 0.0], ["W", 1.24, -3.21, 0.0], ["Se", 2.8, 1.61, 1.66], ["Se", 2.8, 1.62, -1.66], ["W", -2.18, -3.18, 0.0], ["W", -3.84, -0.31, 0.0], ["Se", -3.77, 1.62, 1.64], ["Se", -3.77, 1.62, -1.64]]}}}, "notes": {"on all the methods": ["Charges from +1 to −3 were calculated, in a supercell of 54 atoms whose images lie 9.9 Å apart. There, at one mean-value k-point, away from Γ, VASP relaxed 75 defect structures with PBEsol, and then, with r²SCAN+rVV10, the best at each charge that the defect held. A relaxation stops, often at its first step in the second functional, once it is predicted to gain under 4 meV more in the first or 8 meV in the second (16 after its first step), and that gain is counted. One that runs out of steps may have up to 50 meV left. The size correction (after Kumagai and Oba) uses a static permittivity of 6.4 to 14.6 by axis. That correction takes the crystal as uniform, and served for the search's comparisons of sites, structures and spins in PBEsol and r²SCAN+rVV10, and for relaxation energies. For the formation energies and levels it was then replaced, in each functional and supercell, by a like correction for a Gaussian charge in a stack of dielectric slabs, one for each layer, with 0.7 Å of vacuum between them and the same overall permittivities. That includes a dipole across the nearest gap between layers, whose size was matched to the far atoms' potentials. None of the tests against measurements used the slabs. Of the structures in PBEsol, 52 began from random distortions, at charges of +1, 0, −1, −2 and −3. Where PBEsol left other forms near the best there, the lowest few were relaxed in r²SCAN+rVV10 too. That stage found no clearly lower state that is counted. Since the first supercell's size can decide between close structures, one more of them, at a charge of +1, was relaxed in r²SCAN+rVV10 in a larger one too. No clearly lower state came of that.", "Only the nearest neighbours are listed, so longer bonds may be left out.", "Every value leaves out spin–orbit coupling, which in r²SCAN+rVV10 narrows the host's gap by 0.08 eV (7%).", "The host was relaxed with its symmetry kept. On a coarser k-mesh that both codes took, VASP's gap with the supercell's PAW files differs from our DFT code's in HSE06 by +0.019 eV (+1.3%), and in DD-RSH-CAM by +0.040 eV (+2.7%).", "DD-RSH-CAM's share of exact exchange comes from the electronic permittivity in r²SCAN, and wasn't made self-consistent. Fitted to the screening in the random-phase approximation on r²SCAN's bands, its inverse range is 1.36 Å⁻¹.", "The search can still miss a lower structure. In 91 settled defects of a random sample, twelve further random starting structures at each charge that they held lowered the least energy at some Fermi level by over 0.1 eV in 11, in r²SCAN's first supercell. The median of those falls was 0.4 eV (17% of the gap), and the largest 1.9 eV. Counting unstable charges too, 27 of 424 states fell by over 0.1 eV. This record's values include no such further random structures.", "To scale any error here, 0.1 eV is 6.7% of this crystal's gap in HSE06. The tests and other runs of ours that the methods' notes cite mostly used earlier builds of the programs."], "on r²SCAN+rVV10": ["Aligned by the mean electrostatic potential, HSE06's valence-band top lies 0.20 eV below r²SCAN+rVV10's, and its conduction-band bottom 0.18 eV above r²SCAN+rVV10's, whose gap is 1.12 eV with the supercell's settings. Unless it is said below, a deep level stays put while those edges move, so its depth changes by that edge's shift.", "With r²SCAN+rVV10, VASP also relaxed the states that are stable or nearly so in a larger supercell, of 114 atoms whose images lie 14.4 Å apart, and corrected them likewise. That changed their energies by +0.05 eV at +1, −0.06 eV at 0, −0.11 eV at −1, −0.13 eV at −2 and −0.23 eV at −3. In that cell they and the perfect crystal were last relaxed with four k-points in place of one, which by itself changed their energies by up to 0.06 eV. The results include those changes, while the structures and the relaxation that follows a capture are the first cell's. Any other charge takes the change of the nearest one that was repeated. Counting from the valence-band top, the first cell alone gave (+1/0) at 0.15 eV; (0/−1) at 0.59 eV; (−1/−2) at 1.29 eV. A still larger cell might move (+1/0) and the formation energy by up to as much again, either way.", "At a charge of +1, it has 5 Se at 2.50 to 3.02 Å and 2 W at 2.84 Å, where W had 6 Se at 2.53 Å (of which 1 Se is now 3.05 Å away), and lies 0.6 Å off the site. At a charge of 0, with one unpaired electron and 80% of the atoms' spin on four W, it has 6 Se at 2.51 to 3.01 Å and 2 W at 2.87 Å, where W had 6 Se at 2.53 Å, and lies 0.6 Å off the site. At a charge of −1, it has 6 Se at 2.51 to 2.97 Å and 2 W at 2.87 Å, where W had 6 Se at 2.53 Å, and lies 0.6 Å off the site. At a charge of −2, with one unpaired electron and 65% of the atoms' spin on two W, it has 6 Se at 2.53 to 2.99 Å and 2 W at 2.89 Å, where W had 6 Se at 2.53 Å, and lies 0.6 Å off the site.", "At a charge of 0 the defect can capture an electron from the conduction-band bottom, which frees 0.97 eV. The atoms then move, by 1.0 amu^½ Å in mass-weighted distance, and give 0.02 eV to phonons, so the emission peaks at 0.94 eV. They relax too little within the cell for the phonons' energy to be told from noise, but by a classical estimate the band is 0.08 eV wide at half its height at 300 K. As it came, that energy is 24 meV, for a Huang–Rhys factor of 0.9, which is only for information. The two states' parabolas cross 9.9 eV up, which is the classical barrier to capture without light. Any error in HSE06's gap passes into these energies. With so little relaxation the barrier can't be told from noise either. In our tests of an earlier version of this method in GaN, emission peaks were 0.15 to 0.9 eV too low, or 4 to 26% of its gap.", "Each layer's mean position in its plane was held, since in a supercell one defect can make whole layers slide, as it couldn't in a large crystal. The spin isn't settled, since in the first supercell, with two unpaired electrons the charge of +1 lies only about 0.12 eV higher than with none. That near the conduction-band bottom, and at so high a charge, (−1/−2) may not lie in the gap at all, given the error of the correction for the cell's size.", "The level (+1/0) lies inside r²SCAN's own valence band, and would leave the gap if it moved with that edge to HSE06's. The level (+1/0) lies so near the valence-band top that the charge +1 may not be stable.", "The chemical potentials rest on energies at 0 K in r²SCAN+rVV10, by our DFT code, of the elements, the host and any competing phases, each relaxed within its symmetry and searched for lower magnetic states in small cells. Those phases were picked from lists of known and predicted crystals by earlier calculations and learned potentials' estimates, so one may have been missed. Unmeasured cells that seem to be only the host with a little of the guest weren't counted."], "on HSE06": ["Our DFT code then relaxed the perfect cell and seven of the defect's structures in HSE06, on the same lattice but without dispersion forces. The perfect cell's atoms moved by up to 0.01 Å, which gained 0.03 eV, and the defect's structures were given the same moves beforehand. The valence-band top and the gap of 1.51 eV are HSE06's by our DFT code for the crystal's own cell, whose atoms were relaxed likewise, but on a k-mesh and with its symmetry kept. That widened the gap by 0.01 eV.", "At each structure's end our DFT code searched for a lower electronic state, with the net spin free. The atoms were held in that search, so it can miss a state that is lower only once they have moved. For the states that count it found none more than 0.03 eV lower.", "With r²SCAN+rVV10, VASP also relaxed the states that are stable or nearly so in a larger supercell, of 114 atoms whose images lie 14.4 Å apart, and corrected them likewise. That changed their energies by +0.05 eV at +1, −0.06 eV at 0, −0.11 eV at −1, −0.13 eV at −2 and −0.23 eV at −3. In that cell they and the perfect crystal were last relaxed with four k-points in place of one, which by itself changed their energies by up to 0.06 eV. HSE06 wasn't run in that cell, and its energies at those charges are given the same changes. A still larger cell might move a level by up to as much again, either way. Any other charge takes the change of the nearest one that was repeated.", "As the Fermi level rises through the gap, the defect's charge goes from 0 to −1, then −2. (0/−1) lies 0.49 eV above the valence-band top and 1.02 eV below the conduction-band bottom. (−1/−2) lies 1.23 eV above the valence-band top and 0.28 eV below the conduction-band bottom. No positive state was found to be stable in the gap (though the crossing (+1/0) lies only 0.05 eV inside the valence band).", "Counting from the valence-band top, the study from r²SCAN+rVV10's energies, in HSE06's gap of 1.50 eV on r²SCAN's structure, has (+1/0) at 0.04 eV; (0/−1) at 0.54 eV; (−1/−2) at 1.28 eV.", "At a charge of 0, with one unpaired electron and 80% of the atoms' spin on four W, it has 6 Se at 2.49 to 3.01 Å and 2 W at 2.86 Å, where W had 6 Se at 2.52 Å, and lies 0.6 Å off the site. At a charge of −1, it has 6 Se at 2.50 to 2.97 Å and 2 W at 2.86 Å, where W had 6 Se at 2.52 Å, and lies 0.6 Å off the site. At a charge of −2, with one unpaired electron and 52% of the atoms' spin on two W, it has 6 Se at 2.52 to 2.98 Å and 2 W at 2.88 Å, where W had 6 Se at 2.52 Å, and lies 0.6 Å off the site.", "The defect's own relaxation in HSE06 gained 0.01 eV at +1, 0.01 eV at 0, 0.01 eV at −1, 0.01 eV at −2 and 0.01 eV at −3.", "At a charge of 0 the defect can capture an electron from the conduction-band bottom, which frees 1.02 eV. The atoms then move, by 1.0 amu^½ Å in mass-weighted distance, and give 0.03 eV to phonons, so the emission peaks at 1.00 eV. They relax too little within the cell for the phonons' energy to be told from noise, but by a classical estimate the band is 0.09 eV wide at half its height at 300 K. As it came, that energy is 22 meV, for a Huang–Rhys factor of 1.2, which is only for information. The two states' parabolas cross 9.7 eV up, which is the classical barrier to capture without light. Any error in HSE06's gap passes into these energies. With so little relaxation the barrier can't be told from noise either. This hybrid's light, as it's calculated here, wasn't checked against measurement.", "Each layer's mean position in its plane was held, since in a supercell one defect can make whole layers slide, as it couldn't in a large crystal. That near the conduction-band bottom, and at so high a charge, (−1/−2) may not lie in the gap at all, given the error of the correction for the cell's size."], "on DD-RSH-CAM": ["Our DFT code then relaxed the perfect cell and seven of the defect's structures in DD-RSH-CAM, on the same lattice but without dispersion forces. The perfect cell's atoms moved by up to 0.01 Å, which gained 0.02 eV, and the defect's structures were given the same moves beforehand. The valence-band top and the gap of 1.51 eV are DD-RSH-CAM's by our DFT code for the crystal's own cell, whose atoms were relaxed likewise, but on a k-mesh and with its symmetry kept. That widened the gap by 0.01 eV. DD-RSH-CAM's share of exact exchange falls from 100% at short range to 8% at long range, which is the inverse of the crystal's electronic permittivity, and is half way between at 0.4 Å. Where a band edge is made of d levels whose shell isn't full, DD-RSH-CAM's gap can be far too wide: by 1 to 3 eV in the monoxides from MnO to NiO (Liu et al., 2020, J. Phys.: Condens. Matter 32, 015502). In our tests it is 0.7 eV too wide in TiO₂, whose shell is empty, and in LiCoO₂, whose cobalt has no moment, it is 6.5 eV where HSE06 gives 4.2.", "At each structure's end our DFT code searched for a lower electronic state, with the net spin free. The atoms were held in that search, so it can miss a state that is lower only once they have moved. For the states that count it found none more than 0.03 eV lower.", "With r²SCAN+rVV10, VASP also relaxed the states that are stable or nearly so in a larger supercell, of 114 atoms whose images lie 14.4 Å apart, and corrected them likewise. That changed their energies by +0.05 eV at +1, −0.06 eV at 0, −0.11 eV at −1, −0.13 eV at −2 and −0.23 eV at −3. In that cell they and the perfect crystal were last relaxed with four k-points in place of one, which by itself changed their energies by up to 0.06 eV. DD-RSH-CAM wasn't run in that cell, and its energies at those charges are given the same changes. A still larger cell might move a level by up to as much again, either way. Any other charge takes the change of the nearest one that was repeated.", "As the Fermi level rises through the gap, the defect's charge goes from 0 to −1, then −2. (0/−1) lies 0.52 eV above the valence-band top and 0.99 eV below the conduction-band bottom. (−1/−2) lies 1.25 eV above the valence-band top and 0.26 eV below the conduction-band bottom. No positive state was found to be stable in the gap (though the crossing (+1/0) lies only 0.01 eV inside the valence band).", "Counting from the valence-band top, the study from r²SCAN+rVV10's energies, in HSE06's gap of 1.5 eV, has (+1/0) at 0.04 eV; (0/−1) at 0.54 eV; (−1/−2) at 1.28 eV. That puts (+1/0) 1.46 eV, (0/−1) 0.97 eV and (−1/−2) 0.23 eV below HSE06's conduction-band bottom.", "At a charge of 0, with one unpaired electron and 80% of the atoms' spin on four W, it has 6 Se at 2.49 to 3.01 Å and 2 W at 2.87 Å, where W had 6 Se at 2.52 Å, and lies 0.6 Å off the site. At a charge of −1, it has 6 Se at 2.50 to 2.97 Å and 2 W at 2.87 Å, where W had 6 Se at 2.52 Å, and lies 0.6 Å off the site. At a charge of −2, with one unpaired electron and 52% of the atoms' spin on two W, it has 6 Se at 2.52 to 2.98 Å and 2 W at 2.89 Å, where W had 6 Se at 2.52 Å, and lies 0.6 Å off the site.", "The defect's own relaxation in DD-RSH-CAM gained 0.01 eV at +1, 0.01 eV at 0, 0.00 eV at −1, 0.00 eV at −2 and 0.01 eV at −3.", "At a charge of 0 the defect can capture an electron from the conduction-band bottom, which frees 0.99 eV. The atoms then move, by 1.0 amu^½ Å in mass-weighted distance, and give 0.03 eV to phonons, so the emission peaks at 0.96 eV. They relax too little within the cell for the phonons' energy to be told from noise, but by a classical estimate the band is 0.09 eV wide at half its height at 300 K. As it came, that energy is 22 meV, for a Huang–Rhys factor of 1.2, which is only for information. The two states' parabolas cross 8.9 eV up, which is the classical barrier to capture without light. Any error in DD-RSH-CAM's gap passes into these energies. With so little relaxation the barrier can't be told from noise either. This hybrid's light, as it's calculated here, wasn't checked against measurement.", "Each layer's mean position in its plane was held, since in a supercell one defect can make whole layers slide, as it couldn't in a large crystal. That near the conduction-band bottom, and at so high a charge, (−1/−2) may not lie in the gap at all, given the error of the correction for the cell's size."]}, "run_times": ["HSE06 single point, with a search for lower states, in our DFT code (54 atoms): 301 s on 8 vCPUs (AMD EPYC).", "HSE06 relaxation, with a search for lower states, in our DFT code, 8 runs (54 atoms): 198 to 3,497 s each on 8 vCPUs (AMD EPYC, Intel Xeon).", "HSE06 band edges of the host in our DFT code (6 atoms): 7 s on 16 vCPUs (AMD EPYC).", "HSE06 relaxation of the host's own cell in our DFT code (6 atoms): 26 s on 8 vCPUs (Intel Xeon).", "HSE06 band edges of the host in our DFT code (6 atoms): 41 s on 8 vCPUs (Intel Xeon).", "DD-RSH-CAM single point, with a search for lower states, in our DFT code (54 atoms): 548 s on 8 vCPUs (AMD EPYC).", "DD-RSH-CAM relaxation, with a search for lower states, in our DFT code, 8 runs (54 atoms): 205 to 1,984 s each on 8 vCPUs (AMD EPYC, Intel Xeon).", "DD-RSH-CAM band edges of the host in our DFT code (6 atoms): 7 s on 16 vCPUs (AMD EPYC).", "DD-RSH-CAM relaxation of the host's own cell in our DFT code (6 atoms): 17 s on 8 vCPUs (Intel Xeon).", "DD-RSH-CAM band edges of the host in our DFT code (6 atoms): 17 s on 8 vCPUs (AMD EPYC).", "HSE06 single point, with a search for lower states, in our DFT code (54 atoms): 13 s on one H200.", "DD-RSH-CAM single point, with a search for lower states, in our DFT code (54 atoms): 12 s on one H200.", "HSE06 single point of a reference in our DFT code, 2 runs (1 to 2 atoms): 14 to 73 s each on 8 vCPUs (AMD EPYC, Intel Xeon).", "r²SCAN+rVV10 single point, with a search for lower states, in our DFT code, 5 runs (54 atoms): 97 to 329 s each on 8 vCPUs (AMD EPYC, Intel Xeon).", "r²SCAN+rVV10 single point of a reference in our DFT code, 2 runs (1 to 2 atoms): 3 to 7 s each on 8 vCPUs (AMD EPYC, Intel Xeon).", "G₀W₀ of the host in our DFT code (6 atoms): 12 s on 16 vCPUs (AMD EPYC).", "G₀W₀ of a doped supercell in our DFT code, 2 runs (54 atoms): 66 to 170 s each on 16 vCPUs (AMD EPYC, AMD EPYC 9755)."]}